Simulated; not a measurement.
{"formula": "Th3PuO8", "space_group": "R-3m", "property": "effective masses", "method": {"name": "r²SCAN without spin–orbit coupling or phonons, as the bare bands' conductivity masses, averaged over each edge's carriers at 300 K", "program": "The DFT code and BoltzTraP2 26.3.1"}, "notes": ["A carrier's mass is the harmonic mean over directions.", "The distance to the next band is the least at one k-point, among the states within 0.1 eV of the edge.", "The masses are averaged over magnetic domains.", "A density-of-states mass is that of one band with both spins which would hold as many carriers.", "The moments are held in their order, which a real crystal may have lost at 300 K. Another order, even of nearly the same energy, can halve or double a heavy mass.", "Values are capped at 50 mₑ. A heavier mass is only rough, and the interpolation's noise can make it far too light.", "In reality an actinide's 5f bands are much changed by spin–orbit coupling and by correlation, which are left out, so the figures for any edge that is made of them are only a rough guide.", "Coordinates of k are in the reciprocal axes of the conventional cell.", "The remaining notes are on the crystal's structure and ground state.", "A partly filled 5f shell has several states in r²SCAN, and a calculation can end in one that is up to 0.1 eV per atom above the lowest, with another gap and another ranking of the magnetic orders.", "r²SCAN puts the filled 5f levels of plutonium too high and the empty ones too low, so the real gap may be much wider than r²SCAN's, as it was by 1.5 to 2 eV in our tests of three dioxides.", "With spin–orbit coupling a gap in r²SCAN is usually too narrow, so it needn't be nearer the real one than the gap without.", "r²SCAN can choose the wrong magnetic order, or give one to a crystal that really has none."], "caution": "Some of these results are doubtful; see the notes after them.", "structure": {"cell": {"a": 3.911, "c": 38.822}, "sites": [["Th", "3a", 0, 0, 0], ["Th", "6c", 0, 0, 0.2484], ["Pu", "3b", 0, 0, 0.5], ["O", "6c", 0, 0, 0.0635], ["O", "6c", 0, 0, 0.1858], ["O", "6c", 0, 0, 0.312], ["O", "6c", 0, 0, 0.4396]], "relaxed_in": "r²SCAN", "starting_structure": "a guess, made by putting other elements into another crystal's structure, and relaxing or resizing it with learned potentials"}, "values": {"electron_mass_mₑ": 9.3, "electron_masses_by_direction_mₑ": {"in the ab plane": 6.2, "along c": "over 50"}, "electron_density_of_states_mass_mₑ": 11, "effective_density_of_conduction_states_at_300_K_per_cm3": 9.4e+20, "conduction_bottom_at": "near k = (0.33, 0.33, 0.33)", "distance_to_the_next_conduction_band_of_its_spin_eV": 0.0, "distance_to_the_conduction_bottom_of_the_other_spin_eV": 0.92, "hole_mass_mₑ": 19, "hole_masses_by_direction_mₑ": {"in the ab plane": 12, "along c": "over 50"}, "hole_density_of_states_mass_mₑ": 8.0, "effective_density_of_valence_states_at_300_K_per_cm3": 5.7e+20, "valence_top_at": "Γ", "distance_to_the_next_valence_band_of_its_spin_eV": 0.12, "distance_to_the_valence_top_of_the_other_spin_eV": 1.2}, "ground_state": {"method": "r²SCAN", "program": "dft", "energy_above_hull_meV_per_atom": 12, "magnetic_order": "ferromagnetic", "kind_of_order_is_decided_in_this_method": false}, "notes_on_the_results": {"notes": ["Spin–orbit coupling, which is left out, takes much of r²SCAN's gap, so the real masses may be far from these, and even several times lighter.", "Electrons, whose edge lies at a point near k = (0.33, 0.33, 0.33): 6.18 mₑ in the ab plane and 76000 along c, with a harmonic mean of 9.27. Their density-of-states mass, that of one band with both spins which would hold as many carriers as all their valleys do, is 11.2 mₑ. Two bands of one spin meet at the edge, to within 5 meV. The other spin's edge lies about 0.92 eV higher.", "Holes, whose edge lies at Γ: 12.5 mₑ in the ab plane and 1400 along c, with a harmonic mean of 18.7. Their density-of-states mass, that of one band with both spins which would hold as many carriers as all their valleys do, is 8.02 mₑ. At the edge's own wavevector, the next band of its spin lies 0.23 eV lower. Among the states within 0.1 eV of the edge, that vertical distance falls to about 0.12 eV. The other spin's edge lies about 1.20 eV lower.", "The gap of these bands, 1.34 eV, is well under HSE06's, 2.53, so their edges may be other states than the real ones, or have other shapes.", "The remaining notes are on the crystal's structure and ground state.", "The ground state's moments on plutonium are the spins alone, without the orbital moments that spin–orbit coupling brings. The real moments on plutonium, and their order, may be quite different, or they may vanish.", "Its orbitals stay ordered only under a strain of 1.5%, more than they cause, so that was kept, and its energy is a little above its minimum.", "A distortion to a lower symmetry strains the crystal by up to 1.1%, which is averaged out in the structure that is given."], "on_the_method": {"known_error": "We have no test on magnets or on bands as narrow as its electrons' and holes', whose masses depend strongly on the functional, and whose real carriers often hop as small polarons."}}, "run_times": {"this_property": ["r²SCAN single point with band energies, 5 runs (12 atoms, 240 k-points, spin-polarised): from 3.1 min to 6.1 min (both of those: bands at 320 k-points) on 16 vCPUs (Intel Xeon), summing to 20 min.", "BoltzTraP2, band interpolation and Boltzmann transport (12 atoms, 5 bands, 297 irreducible k-points): 5 s on 4 vCPUs (AMD EPYC).", "Together these used 5.3 vCPU-hours."]}}